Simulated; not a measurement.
{"formula": "Mg4ZnSn", "space_group": "R-3m", "property": "Bader charges", "method": {"name": "r²SCAN, with Bader's analysis of the density", "program": "our DFT code", "known_error": "In our tests on over 100 crystals, our DFT code's and VASP's mean charges of an element differed by 0.01 e in the median, and by about 0.3 e at most, in perchlorates, where our DFT code's match a calculation with all the electrons."}, "notes": ["Sites are numbered by element in the order of the structure's list, and are given only where an element's atoms differ by 0.05 e or more.", "A Bader charge is not an oxidation state: in a salt it's usually smaller, and in an alloy it also counts how the atoms share the space.", "Our own script averages the atoms' charges, and gives any maximum of the density on a bond between two like atoms of a non-metal or metalloid to those atoms.", "Electrons between the atoms, as in an electride, count as an atom's unless the density has a maximum there.", "The values leave out spin–orbit coupling."], "structure": {"cell": {"a": 4.662, "c": 22.971}, "sites": [["Mg", "6c", 0, 0, 0.1201], ["Mg", "6c", 0, 0, 0.3709], ["Zn", "3a", 0, 0, 0], ["Sn", "3b", 0, 0, 0.5]], "relaxed_in": "r²SCAN", "starting_structure": "a calculated one from the Alexandria database"}, "values": {"mean_charges_e": {"Mg": 1.42, "Zn": -2.82, "Sn": -2.85}, "charges_of_unlike_sites_e": {"Mg1": 1.47, "Mg2": 1.37}, "mean_basin_volumes_Å3": {"Mg": 9.1, "Zn": 50.2, "Sn": 57.6}}, "ground_state": {"method": "r²SCAN", "program": "our DFT code", "energy_above_hull_meV_per_atom": 95, "magnetic_order": "none"}, "run_times": {"this_property": ["Our DFT code, r²SCAN single point with Bader charges (6 atoms, 784 k-points): 11 s on 4 vCPUs (AMD EPYC)."]}}